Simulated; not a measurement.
{"formula": "MgCd7O8", "space_group": "P3m1", "property": "Raman spectrum", "method": {"name": "harmonic modes at Γ, from force constants, Born charges and Raman tensors by perturbation theory in r²SCAN, with Placzek's formula for a powder's areas at 532 nm and 300 K, off resonance", "program": "The DFT code, with our own scripts for the modes, their symmetries and their areas", "known_error": "In our tests on 40 insulators, half of 110 measured Raman lines were met within 1.4%, and nine in ten within 7%."}, "notes": ["Strongest means of largest area. Widths aren't calculated, and a narrow line may stand taller.", "Only a few kinds of bond are examined in naming a mode's motion, so it may also stretch others.", "Stability away from Γ wasn't calculated.", "The remaining notes are on the crystal's structure and ground state.", "The gap of an oxide of Zn, Cd, In or tetravalent Sn in r²SCAN is often half the real one."], "caution": "Some of these results are doubtful; see the notes after them.", "structure": {"cell": {"a": 7.184, "c": 5.597}, "sites": [["Mg", "1a", 0, 0, 0], ["Cd", "1b", "1/3", "2/3", 0.4919], ["Cd", "3d", 0.5026, 0.4974, 0.9916], ["Cd", "3d", 0.8376, 0.1624, 0.498], ["O", "1a", 0, 0, 0.3512], ["O", "1b", "1/3", "2/3", 0.8873], ["O", "3d", 0.5019, 0.4981, 0.3877], ["O", "3d", 0.8464, 0.1536, 0.8947]], "relaxed_in": "r²SCAN", "starting_structure": "a calculated one, made by putting other elements into a structure from the Materials Project or the Crystallography Open Database and relaxing it with the learned potential PET-OMat"}, "values": {"lines_allowed_by_symmetry": 26, "strongest_line_cm-1": null, "strongest_line_percent_of_area": null, "strongest_line_efficiency_1e-9_per_cm_per_sr": null, "total_efficiency_1e-9_per_cm_per_sr": null, "lines": [{"frequency_cm-1": 50, "symmetry": "E", "area_percent_of_strongest": null, "kinetic_energy_and_motion": "Cd 88%"}, {"frequency_cm-1": 62, "symmetry": "E", "area_percent_of_strongest": null, "kinetic_energy_and_motion": "Cd 88%"}, {"frequency_cm-1": 80, "symmetry": "E", "area_percent_of_strongest": null, "kinetic_energy_and_motion": "Cd 93%"}, {"frequency_cm-1": 85, "symmetry": "A1", "area_percent_of_strongest": null, "kinetic_energy_and_motion": "Cd 90%"}, {"frequency_cm-1": 98, "symmetry": "E", "area_percent_of_strongest": null, "kinetic_energy_and_motion": "Cd 88%"}, {"frequency_cm-1": 113, "symmetry": "E", "area_percent_of_strongest": null, "kinetic_energy_and_motion": "Cd 93%"}, {"frequency_cm-1": 135, "symmetry": "A1", "area_percent_of_strongest": null, "kinetic_energy_and_motion": "Cd 86%"}, {"frequency_cm-1": 159, "symmetry": "A1", "area_percent_of_strongest": null, "kinetic_energy_and_motion": "Cd 97%"}, {"frequency_cm-1": 171, "symmetry": "E", "area_percent_of_strongest": null, "kinetic_energy_and_motion": "Cd 97%"}, {"frequency_cm-1": 176, "symmetry": "A1", "area_percent_of_strongest": null, "kinetic_energy_and_motion": "Cd 99%"}, {"frequency_cm-1": 263, "symmetry": "A1", "area_percent_of_strongest": null, "kinetic_energy_and_motion": "Mg 38%, O 37%, Cd 25%"}, {"frequency_cm-1": 265, "symmetry": "E", "area_percent_of_strongest": null, "kinetic_energy_and_motion": "Mg 46%, O 29%, Cd 25%"}, {"frequency_cm-1": 328, "symmetry": "A1", "area_percent_of_strongest": null, "kinetic_energy_and_motion": "O 80%"}, {"frequency_cm-1": 353, "symmetry": "E", "area_percent_of_strongest": null, "kinetic_energy_and_motion": "O 92%"}, {"frequency_cm-1": 367, "symmetry": "E", "area_percent_of_strongest": null, "kinetic_energy_and_motion": "O 87%"}, {"frequency_cm-1": 384, "symmetry": "E", "area_percent_of_strongest": null, "kinetic_energy_and_motion": "O 90%"}, {"frequency_cm-1": 385, "symmetry": "A1", "area_percent_of_strongest": null, "kinetic_energy_and_motion": "O 87%"}, {"frequency_cm-1": 398, "symmetry": "E", "area_percent_of_strongest": null, "kinetic_energy_and_motion": "O 94%"}, {"frequency_cm-1": 415, "symmetry": "E", "area_percent_of_strongest": null, "kinetic_energy_and_motion": "O 88%"}, {"frequency_cm-1": 437, "symmetry": "A1", "area_percent_of_strongest": null, "kinetic_energy_and_motion": "O 94%"}, {"frequency_cm-1": 458, "symmetry": "E", "area_percent_of_strongest": null, "kinetic_energy_and_motion": "O 84%"}, {"frequency_cm-1": 477, "symmetry": "E", "area_percent_of_strongest": null, "kinetic_energy_and_motion": "O 87%; stretches Mg–O"}, {"frequency_cm-1": 481, "symmetry": "A1", "area_percent_of_strongest": null, "kinetic_energy_and_motion": "O 97%"}, {"frequency_cm-1": 491, "symmetry": "A1", "area_percent_of_strongest": null, "kinetic_energy_and_motion": "O 97%; stretches Mg–O"}, {"frequency_cm-1": 493, "symmetry": "E", "area_percent_of_strongest": null, "kinetic_energy_and_motion": "O 90%"}, {"frequency_cm-1": 513, "symmetry": "A1", "area_percent_of_strongest": null, "kinetic_energy_and_motion": "O 73%, Mg 26%; stretches Mg–O"}], "optical_modes_by_where_symmetry_allows_them": {"Raman and infrared": "11A1 + 15E", "neither Raman nor infrared": "4A2"}, "mean_electronic_permittivity": 5.64}, "ground_state": {"method": "r²SCAN", "program": "dft", "energy_above_hull_meV_per_atom": 89, "magnetic_order": "none"}, "notes_on_the_results": {"notes": ["In r²SCAN the least direct gap is only 0.51 eV, under our limit of 0.7 eV, below which a response of third order depends strongly on the gap, and may not be converged. So the lines' areas are unsettled, and nothing that rests on them counts as a value.", "By the unsettled areas, the line of largest area, at 62 cm⁻¹ and of symmetry E, has an efficiency of 390 × 10⁻⁹ per cm and steradian, and 24% of the area of all the transverse lines. Together, they have 1635 × 10⁻⁹ per cm and steradian.", "For the three strongest lines by the unsettled areas, the sites with at least 15% of the kinetic energy are: Cd2 (42%), Cd3 (23%) and Cd1 (23%) in the E line at 62 cm⁻¹; Mg (38%), Cd3 (24%), O1 (16%) and O4 (15%) in the A1 line at 263 cm⁻¹; O3 (43%) and O2 (25%) in the A1 line at 328 cm⁻¹. An element's sites are numbered in the structure's order.", "With a least direct gap of only 0.51 eV in r²SCAN, the Raman strengths are rough, and in our test a gap of 1.2 eV gave ZnO the wrong strongest line. They grow fast as a gap narrows, so any error in the gap shows in them, and a laser of 2.33 eV that is near the real gap, or above it, gives other strengths, by resonance.", "Polar modes are given at their transverse frequencies, with only the Raman area that is scattered within about 15 cm⁻¹ of those. Their longitudinal and oblique waves scatter at other frequencies, up to 532 cm⁻¹, and are left out of the lines, the total and the shares."]}, "run_times": {"this_property": ["r²SCAN DFPT Γ-point phonons, permittivity and Born charges with their ground state (16 atoms, 189 k-points, further k-points of its own for the field's response): 3.7 min on 16 vCPUs (Intel Xeon).", "r²SCAN DFPT Raman tensors and χ⁽²⁾ with their ground state (16 atoms, 4×4×4 k-mesh, 288-point k-mesh for the density and further k-points of its own for the field's response): 20 min on 16 vCPUs (Intel Xeon).", "Together these used 6.3 vCPU-hours."]}}